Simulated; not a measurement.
{"formula": "Ag3TeSe2", "space_group": "P2_1/m", "property": "electric field gradients and quadrupole couplings", "method": {"name": "r²SCAN+rVV10", "program": "dft", "known_error": "In our tests on 74 crystals, 83 quadrupole couplings of various elements lay typically 10% from the measured ones, and within 25% four times in five, though small ones can be far off."}, "notes": ["The gradients are for atoms at rest. Vzz is the tensor's principal value of largest size. A site's number counts its element's sites in the structure's order.", "Spin–orbit coupling is left out, which can move the gradients at and beside Te. In our tests it moved some heavy elements' by next to nothing, and Bi's in Bi₂Se₃ by over half."], "caution": "Some of these results are doubtful; see the notes after them.", "structure": {"cell": {"a": 7.438, "b": 4.438, "c": 9.333, "beta": 108.77}, "sites": [["Ag", "2e", 0.0415, 0.25, 0.1105], ["Ag", "2e", 0.0646, 0.25, 0.4381], ["Ag", "2e", 0.4417, 0.25, 0.9015], ["Te", "2e", 0.7084, 0.25, 0.517], ["Se", "2e", 0.7249, 0.25, 0.1974], ["Se", "2e", 0.7584, 0.25, 0.8151]], "relaxed_in": "r²SCAN+rVV10", "starting_structure": "a calculated one from the Alexandria database"}, "values": {"sites": {"Ag1": {"Vzz_1e21_V_per_m2": 6.73, "asymmetry": 0.3, "Vzz_axis": "at 77° to its shortest bond (to Se)"}, "Ag2": {"Vzz_1e21_V_per_m2": 5.59, "asymmetry": 0.44, "Vzz_axis": "at 81° to its shortest bond (to Te)"}, "Ag3": {"Vzz_1e21_V_per_m2": -5.1, "asymmetry": 0.92, "Vzz_axis": "along b"}, "Te": {"Vzz_1e21_V_per_m2": 58.3, "asymmetry": 0.04}, "Se1": {"Vzz_1e21_V_per_m2": 7.49, "asymmetry": 0.75}, "Se2": {"Vzz_1e21_V_per_m2": 21.6, "asymmetry": 0.09}}}, "ground_state": {"method": "r²SCAN+rVV10", "program": "dft", "energy_above_hull_meV_per_atom": 68, "magnetic_order": "none"}, "notes_on_the_results": {"notes": ["By Löwdin's projections, Ag1's d orbitals hold 9.86 electrons, and dxy + dx²−y² − (dxz + dyz)/2 − dz² is −0.01, with z along the axis of Vzz; Ag2's d orbitals hold 9.85 electrons, and dxy + dx²−y² − (dxz + dyz)/2 − dz² is −0.03, with z along the axis of Vzz; Ag3's d orbitals hold 9.82 electrons, and dxy + dx²−y² − (dxz + dyz)/2 − dz² is +0.05, with z along the axis of Vzz. These counts move charge from anions to cations, so they compare only between sites with like neighbours, and to about 0.03 electron. A positive imbalance makes Vzz more positive, but uneven p orbitals, which aren't counted, often outweigh it.", "At Te, Se1 and Se2, a coarser mesh of k-points may change the gradient by up to a quarter, or by 0.04 × 10²¹ V/m² where it is small.", "Where the asymmetry is near 1, Vzz's sign and axis say little.", "The remaining notes are on the crystal's structure and ground state.", "The crystal's relaxation began in space group P-1 with 12 atoms in the primitive cell, and ended within 0.03 Å of the higher symmetry of space group P2_1/m."]}, "run_times": {"this_property": ["r²SCAN+rVV10 single point with electric field gradients, 2 runs (12 atoms): 31 s (336 k-points) and 50 s (672 k-points) on 16 vCPUs (AMD EPYC).", "r²SCAN+rVV10 single point (12 atoms, 336 k-points): 46 s on 16 vCPUs (AMD EPYC).", "Together these used 34 vCPU-minutes."]}}